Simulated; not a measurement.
{"formula": "Tl2SnAs2Se6", "space_group": "P-3", "property": "orbital make-up of the electronic states", "method": {"name": "r²SCAN+rVV10, with Löwdin's projections of the states", "program": "our DFT code", "known_error": "In our tests on 61 crystals, our DFT code and VASP agreed within 0.05 eV on a centre and 1 point on a share nine times in ten, but another choice of orbitals often changes a share by 10 to 60% of itself, and typically moves a centre by 0.1 eV, or by 0.3 for an early metal's d and 0.7 for a metal's p."}, "notes": ["Our DFT code projects the states on free atoms' orbitals, made orthogonal by Löwdin's method, and our own script averages over energy, so counts and shares are approximate.", "A shell's centre is the mean energy of the middle 80% of its filled states, over all its element's atoms, and its marks are the means around their 10% and 90% points. Its count includes its share of the bonds, so a formally empty shell has one too.", "Energies are from the valence-band top, and states are counted down to −17 eV. A shell may have gaps between its marks, so its centre is a mean and needn't be a level. Weight in a distant band can pull a mark far out, and the centre too.", "The shares of the highest filled and the lowest empty state are means over any states that are degenerate with them. Those within 0.3 eV can differ, since a flatter band nearby can outweigh that state.", "The rest of the states lies in shells that aren't named, such as most elements' outer s, or in no orbital, as between the atoms.", "These states are calculated without spin–orbit coupling, which would split Se 4p, Sn 5p and Tl 6p.", "The remaining notes are on the crystal's structure and ground state.", "Without spin–orbit coupling, a narrow gap in r²SCAN+rVV10 of a compound of Sb, Te, Hg or Tl can be too wide as well as too narrow."], "values": {"filled_shells": {"Tl 6s": {"electrons_per_atom": 1.9, "centre_eV": -4.33, "lower_mark_eV": -5.8, "upper_mark_eV": -0.8}, "Tl 6p": {"electrons_per_atom": 1.0, "centre_eV": null, "lower_mark_eV": null, "upper_mark_eV": -1.1}, "Sn 5s": {"electrons_per_atom": 1.3, "centre_eV": -7.78, "lower_mark_eV": -13.2, "upper_mark_eV": -4.5}, "Sn 5p": {"electrons_per_atom": 2.1, "centre_eV": null, "lower_mark_eV": null, "upper_mark_eV": -1.9}, "As 4s": {"electrons_per_atom": 1.7, "centre_eV": -10.74, "lower_mark_eV": -14.5, "upper_mark_eV": -4.2}, "As 4p": {"electrons_per_atom": 2.9, "centre_eV": null, "lower_mark_eV": null, "upper_mark_eV": -1.4}, "Se 4p": {"electrons_per_atom": 4.4, "centre_eV": -2.33, "lower_mark_eV": -5.8, "upper_mark_eV": -0.5}}, "shares_within_0.3_eV_of_the_valence_band_top_percent": {"Se 4p": 84, "Tl 6s": 9, "As 4p": 2, "As 4s": 1, "Tl 6p": 1, "Sn 5p": 1, "the rest": 2}, "shares_within_0.3_eV_of_the_conduction_band_bottom_percent": {"Se 4p": 51, "Sn 5s": 24, "Tl 6p": 12, "As 4s": 1, "Sn 5p": 1, "Tl 6s": 1, "As 4p": 1, "the rest": 9}, "shares_of_the_highest_filled_state_percent": {"Se 4p": 86, "Tl 6s": 9, "As 4s": 1, "As 4p": 1, "Sn 5p": 1, "Tl 6p": 1, "the rest": 2}, "shares_of_the_lowest_empty_state_percent": {"Se 4p": 49, "Sn 5s": 25, "Tl 6p": 16, "the rest": 10}}, "structure": {"cell": {"a": 7.017, "c": 7.291}, "sites": [["Tl", "2d", "1/3", "2/3", 0.3828], ["Sn", "1a", 0, 0, 0], ["As", "2d", "1/3", "2/3", 0.9262], ["Se", "6g", 0.1054, 0.333, 0.7605]], "relaxed_in": "r²SCAN+rVV10", "starting_structure": "a calculated one, made by putting other elements into a structure from the Materials Project or the Crystallography Open Database and relaxing it with the learned potential PET-OMat"}, "ground_state": {"method": "r²SCAN+rVV10", "program": "our DFT code", "energy_above_hull_meV_per_atom": 0, "magnetic_order": "none"}, "notes_on_the_results": {"notes": ["Part of Tl 6p lies far down, among the s bands, which pull its lower mark down to −13.6 eV, and can pull its centre too, which comes out at −4.11 eV, so neither is given as a value.", "Part of Sn 5p lies far down, among the s bands, which pull its lower mark down to −13.2 eV, and can pull its centre too, which comes out at −5.37 eV, so neither is given as a value.", "Part of As 4p lies far down, among the s bands, which pull its lower mark down to −10.8 eV, and can pull its centre too, which comes out at −4.08 eV, so neither is given as a value."]}, "run_times": {"this_property": ["Our DFT code, r²SCAN+rVV10 single point with density of states (11 atoms, 100 k-points, 648-point k-mesh for the density of states): 20 s on 16 vCPUs (Intel Xeon)."]}}